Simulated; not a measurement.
{"formula": "LaCuSnSe2S", "space_group": "Cmcm", "property": "elastic stiffness", "method": {"name": "r²SCAN, from the stresses under small strains with the atoms relaxed, at 0 K", "program": "dft", "known_error": "In our tests of r²SCAN on semiconductors and insulators without moments, the bulk modulus was typically 6% from the measured one (167 crystals), and the shear modulus 4%, mostly too high (57)."}, "notes": ["The values leave out spin–orbit coupling.", "The remaining notes are on the crystal's structure and ground state.", "r²SCAN puts Cu's and Ag's filled d levels too high, so such a compound's gap is typically 0.6 to 1.1 eV too narrow, and can close."], "caution": "Some of these results are doubtful; see the notes after them.", "structure": {"cell": {"a": 4.076, "b": 13.313, "c": 10.915}, "sites": [["La", "4a", 0, 0, 0], ["Cu", "4c", 0, 0.4748, 0.25], ["Sn", "4c", 0, 0.7529, 0.25], ["Se", "8f", 0, 0.3504, 0.0823], ["S", "4c", 0, 0.0709, 0.25]], "relaxed_in": "r²SCAN", "starting_structure": "a calculated one from the Open Quantum Materials Database"}, "values": {"bulk_modulus_GPa": null, "shear_modulus_GPa": null, "young_modulus_GPa": null, "poisson_ratio": null, "elastically_stable": null, "elastic_constants_GPa": null, "density_g_per_cm3": 5.73}, "ground_state": {"method": "r²SCAN", "program": "dft", "energy_above_hull_meV_per_atom": 120, "magnetic_order": "none"}, "notes_on_the_results": {"notes": ["A strain of about 1% moves atoms by up to 0.59 Å, and that cell ends about 15 meV per atom below the relaxed crystal. So the crystal is unstable, or only a small barrier keeps it from a lower structure, and there are no reliable elastic constants. Atoms of the site Sn move furthest, one of them roughly along a, under the strain ε₃ = +1%, ε₆ = −1.5% (x along a and y in the plane of a and b).", "A linear fit to the stresses all the same gives, in GPa, C₁₁ = 106, C₁₂ = 38.6, C₁₃ = 19.7, C₂₂ = 57.9, C₂₃ = 33.5, C₃₃ = 93.2, C₄₄ = 8.4, C₅₅ = 30.3, C₆₆ = 12.0 (atoms relaxed under strains of about 1%, x along a and y in the plane of a and b). Hill's mean of those gives a bulk modulus of 48.0 GPa and a shear modulus of 18.2 GPa. These numbers may be far off, and don't count as results.", "That fit includes the lower structure's stress, so its numbers aren't this crystal's."]}, "run_times": {"this_property": ["r²SCAN relaxation in a fixed cell for the elastic constants, 6 runs (12 atoms, 80 k-points): from 12 s (6 steps) to 42 s (5 steps) on 16 vCPUs, summing to 2.9 min."]}}